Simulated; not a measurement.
{"formula": "Mg2Ni2AuZn5", "space_group": "P4/mbm", "property": "plasma frequency and Fermi velocity", "method": {"name": "r²SCAN", "program": "The DFT code and BoltzTraP2 26.3.1", "known_error": "In our tests on 28 metals, its plasma frequencies missed the measured ones by 13% in the median and were mostly too high, most of all in the magnets Fe and FeSn, at 1.7 and 2.6 times the measured."}, "notes": ["BoltzTraP2 interpolated the bands from 3234 irreducible k-points. The sums over the Fermi surface are at 300 K, without spin–orbit coupling. The plasma frequency is Drude's, unscreened. All electrons are taken to have one mean free path λ, which isn't calculated. Correlations that make electrons heavier are left out."], "structure": {"cell": {"a": 8.732, "c": 3.848}, "sites": [["Mg", "4g", 0.1752, 0.6752, 0], ["Ni", "4g", 0.3833, 0.8833, 0], ["Au", "2a", 0, 0, 0], ["Zn", "2c", 0, 0.5, 0.5], ["Zn", "8j", 0.073, 0.2076, 0.5]], "relaxed_in": "r²SCAN", "starting_structure": "a calculated one from the Alexandria database"}, "values": {"plasma_frequency_eV": 5.53, "rms_fermi_velocity_1e5_m_per_s": 7.06, "resistivity_times_mean_free_path_1e-16_ohm_m2": 12.2, "lowest_plasma_frequency_eV": 5.18, "highest_plasma_frequency_eV": 6.17, "resistivity_times_mean_free_path_along_best_axis_1e-16_ohm_m2": 11.2, "resistivity_times_mean_free_path_along_worst_axis_1e-16_ohm_m2": 12.7}, "ground_state": {"method": "r²SCAN", "program": "dft", "energy_above_hull_meV_per_atom": 97, "magnetic_order": "none"}, "notes_on_the_results": {"notes": ["The plasma frequency is 5.18 eV in the ab plane and 6.17 along c, with a root mean square of 5.53. On their own k-mesh, these sums have 0.34 states per eV and atom at the Fermi level.", "The resistivity times λ is 12.7 × 10⁻¹⁶ Ω m² in the ab plane and 11.2 along c, with a harmonic mean of 12.2."]}, "run_times": {"this_property": ["r²SCAN single point with band energies, 15 runs (20 atoms, 160 k-points): from 17 s (bands at 40 k-points) to 3.1 min (bands at 483 k-points) on 16 vCPUs, summing to 18 min.", "BoltzTraP2, band interpolation and Boltzmann transport, 5 runs (20 atoms, 10 bands): from 5 s (40 irreducible k-points) to 24 s (1,224 irreducible k-points) on 4 vCPUs (AMD EPYC), summing to 51 s.", "BoltzTraP2, band interpolation and Boltzmann transport (20 atoms, 10 bands, 3,234 irreducible k-points): 55 s on 32 vCPUs (AMD EPYC).", "Together these used 5.5 vCPU-hours."]}}